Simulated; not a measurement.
{"material": "I-43d Cu₁₅Si₄(110) on Pm-3m Ba₃SnO(110)", "family": "joints between two conductors", "design": {"substrate": "Ba3SnO", "film": "Cu15Si4", "fit": 1}, "method": "One abrupt interface between two stoichiometric slabs in vacuum, at 0 K, with the film strained to the substrate. Indices are on the axes of each space group's standard setting. Each crystal was relaxed beforehand in r²SCAN+rVV10 in VASP. The learned potential PET-MAD ranked its faces and endings, and with D3 chose the arrangement, and but for magnetic metals and some other magnets set the film's thinning and inner displacements and each slab's far face, which DFT holds as they are. r²SCAN+rVV10 in our DFT code (PAW, 480 eV, dipole correction) relaxed up to 6 Å on each side of the interface, and the same atoms of each slab alone, for up to three pairs of endings. The values are those of the pair with the highest work of separation less the cost of its two cuts, which is the potential's less what the bare slabs gain in DFT.", "check_against_measurements": {"summary": "The works were compared with published values for 30 pairs. The 6 pairs of solid elements, whose values rest on estimated surface energies, were 0.27 J/m² off (root mean square), but the 24 of a metal on a carbide, nitride or boride, mostly measured as liquid drops and then raised by 28% (the median by which the solid metals' calculated surface energies exceed their liquids' measured surface tensions), were 1.3 J/m² too high on average, and their differences hardly beat predicting none (1.15 against 1.26 J/m²). The work functions of 41 faces, nearly all of elements, were 0.31 eV off, and 0.11 eV too low on average. Works between other compounds, and the distance, are unchecked. About a fifth of the library was added after this comparison: most of its magnets, ordered alloys and semimetals, every crystal of over 24 atoms, and those with Pr, Nd or a noble gas.", "properties": {"work of separation": {"bar": "missed, with an error in a change of 1.18 J/m², against a bar of 0.45 and 1.44 for predicting no change", "least_change_taken_as_resolved": "1.45 J/m²"}, "contact potential": {"bar": "missed, with an error in a change of 0.41 eV, against a bar of 0.30 and 0.82 for predicting no change", "least_change_taken_as_resolved": "0.45 eV"}}}, "warnings": ["Only those faces of Cu₁₅Si₄ that have small cells were tried, so it may have one of lower energy.", "Nothing tests how far the two crystals would react in time, or whether this interface could be grown. Other faces, endings or oxygen contents can give very different values."], "caution": "Some of these results are doubtful; see the notes after them.", "substrate": {"formula": "Ba3SnO", "space_group": "Pm-3m", "lattice_lengths_A": [5.438, 5.438, 5.438], "face": "(110)", "cells_in_the_ending": 1, "outer_planes_before_relaxing": "Ba, BaSnO at 1.9 Å (the cut goes through a plane of Ba₂, and leaves it partly filled, with Ba)", "on_the_relaxed_bare_face": "each element's outermost atom lies at a depth of 0.0 Å for Ba, 1.5 Å for O and 1.8 Å for Sn", "bare_work_function_eV": 1.75}, "film": {"formula": "Cu15Si4", "space_group": "I-43d", "lattice_lengths_A": [9.591, 9.591, 9.591], "face": "(110)", "cells_in_the_ending": 1, "outer_planes_before_relaxing": "Cu₂, Cu₂ at 0.4 Å, Cu at 0.7 Å, Cu₃ at 1.1 Å", "on_the_relaxed_bare_face": "each element's outermost atom lies at a depth of 0.0 Å for Cu and 1.2 Å for Si", "note": "The lattice lengths are the unstrained crystal's, and the bare levels the strained film's.", "bare_work_function_eV": 4.48}, "fit": "2 cells of Cu₁₅Si₄(110) on 3 of Ba₃SnO(110), with [001] along [1-11], in 125.5 Å² and 197 atoms; the film is strained by −1.8% and −1.8% in the plane and +2.0% along its normal", "values": {"work_of_separation_J_per_m2": 1.7, "shortest_distance_across_A": 2.56, "contact_potential_eV": 2.73}, "standard_errors": {"contact_potential_eV": 0.06}, "definitions": {"work_of_separation_J_per_m2": "The energy to part the interface into two relaxed slabs, with the film still strained.", "shortest_distance_across_A": "The shortest distance between an atom of the substrate and one of the film.", "contact_potential_eV": "The film's work function less the substrate's, on the bare faces that join.", "standard_errors": "Rough allowances for tied endings, a field in a slab, charge in r²SCAN's bands or a semimetal's gap on the k-mesh. They aren't statistical, and leave out the method's own error."}, "search": ["the learned potential PET-MAD, with D3's dispersion, relaxed 96 placings of 3 pairs of endings, and has a work of separation of 1.72 J/m² for this one", "Ba₃SnO ends, before relaxing and in one cell of its face, in Ba, BaSnO at 1.9 Å (the cut goes through a plane of Ba₂, and leaves it partly filled, with Ba)", "Cu₁₅Si₄ ends, before relaxing and in one cell of its face, in Cu₂, Cu₂ at 0.4 Å, Cu at 0.7 Å, Cu₃ at 1.1 Å"], "other_endings": ["in the same DFT with Cu₁₅Si₄ ending in Cu₃, Cu₂Si at 0.5 Å, Si₂ at 1.0 Å, Cu₂Si at 1.5 Å, which ranks 0.22 J/m² behind: contact potential +2.88 eV and work of separation 1.48 J/m², with a bare work function of 4.62 eV for Cu₁₅Si₄ and Cu–Sn nearest across (its joined cell's furthest atom, of Cu, moved 2.18 Å; less sure, for a rearranged joined cell, the start of a reaction or of mixing and a slab that may have changed form)", "in the same DFT with Cu₁₅Si₄ ending in Cu, Cu₃ at 0.5 Å, Cu₂Si at 0.9 Å, Si₂ at 1.4 Å (the cut goes through a plane of Cu₂, and leaves it partly filled, with Cu), which ranks 0.41 J/m² behind: contact potential +2.78 eV and work of separation 1.33 J/m², with a bare work function of 4.53 eV for Cu₁₅Si₄ and Cu–Sn nearest across (its joined cell's furthest atom, of Sn, moved 1.86 Å; less sure, for a rearranged joined cell, the start of a reaction or of mixing and a slab that may have changed form)"], "bonding": "shortest distance across 2.56 Å (Cu–Sn, the film's atom first); contacts within 1.17 times their covalent radii and 0.7 Å of both atoms' shortest: Cu–Sn 4.8 per nm² at 2.56–2.98 Å, Cu–Ba 19.1 per nm² at 2.93–3.71 Å, Si–Ba 3.2 per nm² at 3.16–3.64 Å", "structure": {"cell_A": [[5.438, 7.69, 0.0], [-10.876, 7.69, 0.0], [0.0, 0.0, 38.4]], "symbols": "Ba Ba Sn O Ba Ba Ba Sn O Ba Ba Ba Sn O Ba Ba Ba Sn O Ba Ba Ba Sn O Ba Ba Ba Sn O Ba Ba Ba Sn O Ba Ba Ba Sn O Ba Ba Ba Sn O Ba Cu Cu Cu Si Cu Cu Si Si Cu Cu Si Cu Cu Cu Cu Cu Cu Cu Cu Cu Cu Cu Si Cu Cu Si Si Cu Cu Si Cu Cu Cu Cu Cu Cu Cu Cu Cu Cu Cu Si Cu Cu Si Si Cu Cu Si Cu Cu Cu Cu Cu Cu Cu Cu Cu Cu Cu Si Cu Cu Si Si Cu Cu Si Cu Cu Cu Cu Cu Cu Cu Cu Cu Cu Cu Si Cu Cu Si Si Cu Cu Si Cu Cu Cu Cu Cu Cu Cu Cu Cu Cu Cu Si Cu Cu Si Si Cu Cu Si Cu Cu Cu Cu Cu Cu Cu Cu Cu Cu Cu Si Cu Cu Si Si Cu Cu Si Cu Cu Cu Cu Cu Cu Cu Cu Cu Cu Cu Si Cu Cu Si Si Cu Cu Si Cu Cu Cu Cu Cu Cu Cu Cu", "substrate_atoms": 45, "positions_from_the_learned_potential_A": [[-8.16, 6.25, 6.78], [-5.44, 11.39, 8.13], [-5.44, 7.58, 8.45], [-2.72, 11.89, 8.23], [-2.72, 9.46, 10.0], [-2.72, 13.25, 10.41], [-5.44, 7.69, 12.12], [-5.44, 11.54, 12.12], [-2.72, 7.69, 12.12], [-2.69, 13.4, 14.0], [-2.87, 9.7, 14.0], [-5.21, 11.15, 16.54], [-5.34, 7.65, 15.84], [-2.66, 11.66, 15.79], [-8.15, 5.86, 17.73], [2.71, 6.25, 6.78], [-0.01, 3.7, 8.13], [-5.44, 15.27, 8.45], [2.72, 4.2, 8.23], [-8.16, 9.46, 10.0], [2.72, 5.56, 10.41], [0.0, 0.0, 12.12], [-0.0, 3.85, 12.12], [-8.16, 7.69, 12.12], [2.93, 5.49, 13.9], [-8.24, 9.51, 14.45], [-0.82, 3.25, 16.81], [5.18, 7.5, 16.05], [-7.56, 11.52, 15.62], [2.52, 5.28, 17.41], [-2.72, 6.25, 6.78], [-0.01, 11.39, 8.13], [-0.0, 7.58, 8.45], [-2.72, 4.2, 8.23], [2.72, 9.46, 10.0], [-2.72, 5.56, 10.41], [-0.0, 7.69, 12.12], [0.0, 11.54, 12.12], [2.72, 7.69, 12.12], [-2.68, 5.67, 14.0], [2.67, 9.57, 14.04], [-0.14, 11.14, 16.18], [-0.23, 7.59, 16.9], [-2.99, 3.89, 15.71], [-3.17, 5.77, 17.61], [-4.77, 4.05, 31.62], [-0.65, 3.26, 31.61], [1.64, 5.82, 31.51], [1.06, 1.63, 31.42], [-0.03, 7.61, 31.34], [-2.46, 4.86, 31.2], [-2.96, 2.56, 30.93], [-4.34, 6.36, 30.93], [-1.11, 1.08, 30.6], [1.31, 3.72, 30.23], [-0.36, 5.39, 30.34], [-7.83, 9.72, 30.14], [-2.14, 7.11, 30.25], [2.12, 7.98, 30.09], [-4.03, 4.41, 29.36], [-1.33, 3.27, 29.27], [-6.15, 5.76, 29.05], [0.88, 1.66, 28.96], [-0.03, 7.28, 28.84], [-4.02, 6.76, 28.55], [1.98, 9.97, 28.35], [-1.9, 5.47, 28.34], [2.43, 3.44, 28.02], [0.29, 4.5, 27.92], [-1.31, 1.34, 27.74], [2.05, 7.65, 27.51], [-10.19, 7.63, 27.39], [-8.1, 9.0, 27.07], [-3.76, 4.45, 26.92], [-1.62, 3.47, 26.81], [-5.95, 5.44, 26.57], [0.65, 2.36, 26.6], [0.05, 6.68, 26.42], [-4.04, 7.26, 26.09], [2.21, 9.45, 25.93], [-2.07, 5.7, 25.74], [-8.12, 10.99, 25.55], [0.06, 4.36, 25.38], [-10.02, 8.02, 25.05], [-6.14, 7.14, 24.86], [-1.03, 1.95, 24.86], [-4.34, 5.39, 24.63], [-2.68, 3.69, 24.5], [-7.82, 8.8, 24.37], [-0.26, 6.4, 24.01], [1.1, 2.54, 24.03], [1.68, 4.96, 23.64], [-4.04, 7.54, 23.48], [2.46, 9.22, 23.45], [-2.39, 5.79, 23.14], [0.7, 10.92, 23.22], [-0.49, 4.21, 22.89], [-9.42, 8.15, 22.64], [1.42, 7.18, 22.46], [-0.62, 1.83, 22.32], [-4.63, 5.44, 22.15], [-2.66, 3.31, 21.98], [1.45, 2.9, 21.74], [-0.69, 6.28, 21.4], [0.72, 9.34, 21.32], [-2.97, 7.36, 21.19], [3.01, 8.52, 21.13], [1.41, 5.14, 20.84], [-0.69, 3.85, 20.46], [-4.83, 3.85, 20.11], [-2.7, 5.17, 20.49], [-9.26, 8.36, 20.15], [1.16, 7.38, 20.01], [-0.6, 1.61, 19.7], [-4.89, 6.35, 19.95], [-2.72, 2.88, 19.52], [1.32, 3.09, 19.32], [-0.31, 5.74, 19.02], [0.72, 9.42, 18.78], [-2.61, 8.74, 17.43], [2.93, 8.37, 18.39], [-7.49, 11.74, 31.62], [-3.37, 10.95, 31.61], [-6.52, 5.82, 31.51], [-1.66, 9.32, 31.42], [-8.19, 7.61, 31.34], [-5.18, 12.55, 31.2], [-5.68, 10.25, 30.93], [3.82, 6.36, 30.93], [-3.83, 8.77, 30.6], [-1.41, 11.41, 30.23], [-3.08, 13.08, 30.34], [0.33, 9.72, 30.14], [-4.86, 14.8, 30.25], [-6.03, 7.98, 30.09], [-6.75, 12.1, 29.36], [-4.05, 10.96, 29.27], [2.0, 5.76, 29.05], [-1.84, 9.35, 28.96], [-8.19, 7.28, 28.84], [4.14, 6.76, 28.55], [-6.17, 9.97, 28.35], [-4.62, 13.16, 28.34], [-0.28, 11.14, 28.02], [-2.43, 12.19, 27.92], [-4.03, 9.03, 27.74], [-6.11, 7.65, 27.51], [-2.04, 7.63, 27.39], [0.05, 9.0, 27.07], [-6.47, 12.14, 26.92], [-4.34, 11.16, 26.81], [2.21, 5.44, 26.57], [-2.07, 10.05, 26.6], [-8.11, 6.68, 26.42], [4.11, 7.26, 26.09], [-5.94, 9.45, 25.93], [-4.79, 13.39, 25.74], [0.03, 10.99, 25.55], [-2.66, 12.05, 25.38], [-1.86, 8.02, 25.05], [2.02, 7.14, 24.86], [-3.75, 9.64, 24.86], [-7.06, 13.08, 24.63], [-5.4, 11.38, 24.5], [0.34, 8.8, 24.37], [-8.41, 6.39, 24.06], [-1.63, 10.24, 24.02], [-6.46, 4.93, 23.7], [4.08, 7.51, 23.47], [-5.69, 9.24, 23.45], [-5.07, 13.51, 23.14], [-7.48, 10.99, 23.25], [-3.2, 11.95, 22.9], [-1.28, 8.27, 22.62], [-6.78, 7.09, 22.47], [-3.37, 9.61, 22.28], [3.61, 5.46, 22.17], [-5.4, 11.15, 21.99], [-1.25, 10.71, 21.75], [-3.47, 13.85, 21.19], [-7.32, 9.35, 21.52], [-5.69, 14.98, 21.2], [-5.12, 8.41, 21.22], [-6.82, 5.13, 20.66], [-3.43, 11.46, 20.49], [-7.49, 11.5, 20.36], [-5.45, 12.82, 20.12], [-1.18, 8.08, 19.69], [-7.0, 7.48, 20.1], [-3.41, 9.17, 19.64], [3.31, 6.4, 20.0], [-5.47, 10.42, 19.66], [-1.46, 10.57, 19.31], [-9.64, 8.85, 17.75], [-7.54, 9.51, 18.83], [-5.69, 14.8, 18.65], [-5.42, 8.24, 18.39]], "relaxed_positions_A": [[-8.16, 6.25, 6.78], [-5.44, 11.39, 8.13], [-5.44, 7.58, 8.45], [-2.72, 11.89, 8.23], [-2.72, 9.46, 10.0], [-2.72, 13.25, 10.41], [-5.44, 7.69, 12.12], [-5.44, 11.54, 12.12], [-2.72, 7.69, 12.12], [-2.76, 13.34, 14.0], [-2.77, 9.57, 14.14], [-5.23, 11.03, 16.45], [-5.54, 7.52, 15.81], [-2.69, 11.61, 15.75], [-8.22, 5.79, 17.71], [2.71, 6.25, 6.78], [-0.01, 3.7, 8.13], [-5.44, 15.27, 8.45], [2.72, 4.2, 8.23], [-8.16, 9.46, 10.0], [2.72, 5.56, 10.41], [0.0, 0.0, 12.12], [0.0, 3.85, 12.12], [-8.16, 7.69, 12.12], [2.86, 5.52, 13.94], [-8.3, 9.47, 14.36], [-0.84, 3.24, 16.82], [5.24, 7.45, 16.04], [-7.57, 11.45, 15.54], [2.61, 5.15, 17.42], [-2.72, 6.25, 6.78], [-0.01, 11.39, 8.13], [-0.0, 7.58, 8.45], [-2.72, 4.2, 8.23], [2.72, 9.46, 10.0], [-2.72, 5.56, 10.41], [0.0, 7.69, 12.12], [0.0, 11.54, 12.12], [2.72, 7.69, 12.12], [-2.68, 5.62, 13.97], [2.63, 9.48, 14.13], [-0.06, 11.31, 16.21], [0.14, 7.48, 16.55], [-2.97, 3.97, 15.75], [-3.03, 6.07, 17.58], [-4.77, 4.07, 31.66], [-0.64, 3.27, 31.65], [1.65, 5.84, 31.55], [1.07, 1.64, 31.46], [-0.03, 7.62, 31.38], [-2.46, 4.88, 31.24], [-2.95, 2.57, 30.97], [-4.33, 6.38, 30.97], [-1.11, 1.09, 30.64], [1.32, 3.73, 30.27], [-0.35, 5.41, 30.38], [-7.82, 9.73, 30.18], [-2.13, 7.13, 30.29], [2.13, 8.0, 30.13], [-4.02, 4.42, 29.4], [-1.33, 3.29, 29.31], [-6.15, 5.77, 29.09], [0.89, 1.68, 29.0], [-0.03, 7.3, 28.88], [-4.02, 6.78, 28.59], [1.99, 9.99, 28.39], [-1.9, 5.49, 28.38], [2.44, 3.46, 28.06], [0.29, 4.52, 27.96], [-1.31, 1.35, 27.78], [2.05, 7.66, 27.55], [-10.19, 7.64, 27.43], [-8.1, 9.01, 27.11], [-3.75, 4.46, 26.96], [-1.61, 3.49, 26.85], [-5.95, 5.46, 26.61], [0.65, 2.37, 26.64], [0.05, 6.69, 26.46], [-4.04, 7.28, 26.13], [2.22, 9.47, 25.97], [-2.07, 5.71, 25.78], [-8.12, 11.01, 25.59], [0.06, 4.38, 25.42], [-10.01, 8.04, 25.09], [-6.13, 7.15, 24.9], [-1.02, 1.96, 24.9], [-4.34, 5.4, 24.67], [-2.68, 3.71, 24.54], [-7.82, 8.81, 24.41], [-0.28, 6.4, 24.05], [1.1, 2.55, 24.05], [1.68, 4.98, 23.68], [-4.02, 7.56, 23.49], [2.46, 9.23, 23.47], [-2.42, 5.77, 23.16], [0.73, 10.98, 23.22], [-0.47, 4.21, 22.89], [-9.4, 8.15, 22.67], [1.36, 7.21, 22.49], [-0.59, 1.83, 22.34], [-4.68, 5.54, 22.16], [-2.59, 3.31, 22.0], [1.47, 2.91, 21.75], [-0.75, 6.21, 21.38], [0.8, 9.41, 21.34], [-3.01, 7.33, 21.19], [3.03, 8.46, 21.2], [1.39, 5.15, 20.88], [-0.72, 3.91, 20.4], [-4.86, 3.86, 20.12], [-2.8, 5.14, 20.48], [-9.3, 8.35, 20.16], [1.16, 7.42, 20.03], [-0.64, 1.63, 19.71], [-4.92, 6.34, 19.89], [-2.78, 2.83, 19.57], [1.27, 3.1, 19.35], [-0.21, 5.84, 18.95], [0.61, 9.43, 18.76], [-1.64, 8.88, 17.74], [2.82, 8.33, 18.44], [-7.49, 11.76, 31.66], [-3.36, 10.96, 31.65], [-6.51, 5.84, 31.55], [-1.65, 9.33, 31.46], [-8.18, 7.62, 31.38], [-5.18, 12.57, 31.24], [-5.67, 10.26, 30.97], [3.82, 6.38, 30.97], [-3.83, 8.78, 30.64], [-1.4, 11.42, 30.27], [-3.07, 13.1, 30.38], [0.33, 9.73, 30.18], [-4.85, 14.82, 30.29], [-6.03, 8.0, 30.13], [-6.74, 12.11, 29.4], [-4.04, 10.98, 29.31], [2.01, 5.77, 29.09], [-1.83, 9.37, 29.0], [-8.18, 7.3, 28.88], [4.14, 6.78, 28.59], [-6.17, 9.99, 28.39], [-4.62, 13.18, 28.38], [-0.28, 11.15, 28.06], [-2.42, 12.21, 27.96], [-4.03, 9.04, 27.78], [-6.1, 7.66, 27.55], [-2.03, 7.64, 27.43], [0.06, 9.01, 27.11], [-6.47, 12.15, 26.96], [-4.33, 11.18, 26.85], [2.21, 5.46, 26.61], [-2.06, 10.06, 26.64], [-8.11, 6.69, 26.46], [4.12, 7.28, 26.13], [-5.94, 9.47, 25.97], [-4.79, 13.4, 25.78], [0.04, 11.01, 25.59], [-2.66, 12.07, 25.42], [-1.86, 8.04, 25.09], [2.02, 7.15, 24.9], [-3.74, 9.65, 24.9], [-7.06, 13.09, 24.67], [-5.4, 11.4, 24.54], [0.34, 8.81, 24.41], [-8.4, 6.39, 24.09], [-1.62, 10.24, 24.05], [-6.46, 4.94, 23.71], [4.12, 7.54, 23.54], [-5.68, 9.25, 23.47], [-5.07, 13.52, 23.18], [-7.47, 11.01, 23.25], [-3.21, 11.92, 22.95], [-1.29, 8.24, 22.66], [-6.78, 7.12, 22.49], [-3.37, 9.61, 22.26], [3.58, 5.53, 22.2], [-5.4, 11.18, 22.01], [-1.23, 10.71, 21.78], [-3.49, 13.83, 21.26], [-7.31, 9.36, 21.52], [-5.71, 14.97, 21.22], [-5.12, 8.4, 21.18], [-6.84, 5.14, 20.68], [-3.46, 11.45, 20.51], [-7.5, 11.51, 20.42], [-5.47, 12.83, 20.12], [-1.14, 8.26, 20.07], [-7.05, 7.48, 20.12], [-3.41, 9.11, 19.5], [3.28, 6.37, 20.0], [-5.47, 10.41, 19.66], [-1.51, 10.66, 19.36], [-9.66, 8.86, 17.76], [-7.59, 9.53, 18.89], [-5.75, 14.84, 18.64], [-5.56, 8.21, 18.36]], "largest_force_eV_per_A": 0.05}, "notes_on_the_results": {"warnings": ["Ba₃SnO has few states at its Fermi level, which its faces, strain or doping can therefore move, and it's calculated without spin–orbit coupling. On this k-mesh its slab shows a gap of 0.11 eV, within which that level is unsure, and the standard errors allow half of it.", "The joined cell has rearranged, moving an atom of Ba in Ba₃SnO by 1.3 Å and an atom of Cu in Cu₁₅Si₄ by 3.6 Å, and another search could end elsewhere.", "The crystals have begun to react or mix, and the values include that. These atoms have lost at least half of their shortest bonds to their own crystal, and are bonded to the other: 1 Ba of Ba₃SnO (from O to Cu).", "In the joined cell, through much of the slab of Ba₃SnO, some distances between neighbours have changed by about 0.3 Å beyond any strain, so it may no longer have the structure that is named."]}, "run_times": ["structure search with the learned potential PET-MAD and D3 (197 atoms): 1,296 s on 16 vCPUs (AMD EPYC).", "r²SCAN+rVV10 relaxation of a slab in our DFT code, 5 runs (152 to 197 atoms): 221 to 1,117 s each on 16 vCPUs (AMD EPYC, Intel Xeon).", "r²SCAN+rVV10 single point of a slab in our DFT code, 4 runs (152 to 197 atoms): 267 to 558 s each on 60 vCPUs (AMD EPYC, Intel Xeon).", "r²SCAN+rVV10 relaxation of a slab in our DFT code, 2 runs (45 to 197 atoms): 173 to 3,851 s each on 16 vCPUs (AMD EPYC, Intel Xeon).", "r²SCAN+rVV10 single point of a slab in our DFT code (45 atoms): 382 s on 16 vCPUs (Intel Xeon).", "r²SCAN+rVV10 single point of a slab in our DFT code, 2 runs (197 atoms): 5,397 to 8,879 s each on 60 vCPUs (AMD EPYC, Intel Xeon)."]}